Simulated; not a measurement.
{"formula": "YTi(PO4)2", "space_group": "C2", "property": "spontaneous polarisation and its reversal", "method": {"name": "r²SCAN+U (U = 1.4 eV on Ti), by the Berry phase along a path from a relaxed non-polar structure, at 0 K", "program": "The DFT code, with our own scripts for that structure, the path, the branch and the barrier", "known_error": "In our tests on 22 ferroelectric phases, the polarisation at 0 K was typically 28% from the one measured at finite temperature and usually too high, by half or more in all five with barriers under 5 meV per atom. At worst it was 6.6 times the measured one in SrBi₂Ta₂O₉ and 3.5 times in Sn₂P₂S₆, or 1.9 and 2.3 times other published values, which we took up only after seeing those misses. No measurement tests the barrier or the field."}, "notes": ["The polarisation is the change from the reference, a non-polar structure halfway to the reversed crystal, on the one branch that the Berry phase follows over 6 points of a path from there to the crystal, which are interpolated and not relaxed. It is the charge that this route carries, and one that moves other atoms, or turns whole molecules, can give another size or the opposite sign.", "The shifts of the crystal's sites run from the reference to the crystal, and are measured from the mean of the O atoms.", "The reference is the top of the path. Another route could be easier.", "References were sought only in the crystal's primitive cell. An antipolar order that needs a larger cell wasn't tried, and could lie far lower, even below the crystal.", "The remaining notes are on the crystal's structure and ground state.", "r²SCAN+U can choose the wrong magnetic order, or give one to a crystal that really has none.", "A U can give moments to a compound with one d electron that really has none, as it does the metal SrVO₃, and VO₂, whose ions really pair."], "caution": "Some of these results are doubtful; see the notes after them.", "values": {"spontaneous_polarisation_μC_per_cm2": 14.8, "switching_barrier_upper_bound_meV_per_atom": 2.5, "polar_well_depth_upper_bound_meV_per_atom": null, "ideal_switching_field_upper_bound_MV_per_cm": null, "its_components_along_the_axes_μC_per_cm2": {"b": 14.8}, "quanta_between_branches_μC_per_cm2": {"b": 58.3}, "shifts_along_the_polarisation_Å": {"Y": 0.29, "Ti": 0.05, "P": 0.03, "O1": 0.12, "O2": 0.14, "O3": -0.24, "O4": -0.02}, "reference_band_gap_eV": 2.13, "reference_energy_above_the_crystal_meV_per_atom": null, "reference_structure": {"space_group": "C2/m", "cell": {"a": 7.996, "b": 5.32, "c": 6.937, "beta": 92.05}, "sites": [["Y", "2a", 0, 0, 0], ["Ti", "2c", 0, 0, 0.5], ["P", "4i", 0.3582, 0, 0.7361], ["O", "4i", 0.2389, 0, 0.5605], ["O", "4i", 0.2718, 0, 0.928], ["O", "8j", 0.0317, 0.259, 0.2699]]}}, "structure": {"cell": {"a": 7.818, "b": 5.245, "c": 7.04, "beta": 92.36}, "sites": [["Y", "2a", 0, 0, 0], ["Ti", "2b", 0, 0.9534, 0.5], ["P", "4c", 0.1362, 0.4493, 0.2628], ["O", "4c", 0.0068, 0.2262, 0.2809], ["O", "4c", 0.0451, 0.7112, 0.2566], ["O", "4c", 0.2206, 0.3978, 0.0741], ["O", "4c", 0.2424, 0.9406, 0.5633]], "relaxed_in": "r²SCAN+U (U = 1.4 eV on Ti)", "starting_structure": "a calculated one from the Alexandria database"}, "ground_state": {"method": "r²SCAN+U", "program": "dft", "energy_above_hull_meV_per_atom": 44, "magnetic_order": "ferromagnetic", "kind_of_order_is_decided_in_this_method": false}, "notes_on_the_results": {"notes": ["Relaxed with its symmetry held, the reference came out 2.5 meV per atom above the crystal. It is given with its own axes, origin and order of sites.", "The ideal field, which is too unsure to be given as a value, came out as 3.5 MV/cm, from the path's steepest slope of the energy against the polarisation, with the whole crystal turning over at once. Real crystals switch at far lower fields, by moving the walls between domains, if they don't break down first.", "The path has a gap at every point that was calculated.", "With a U this crystal's electrons have several states, which weren't searched again in the reference. That could therefore lie lower, so its energy, the well's depth and the field aren't given as values. Where a reference slides back into the crystal, it is relaxed again from a symmetric filling of the orbitals, which can leave it tens of meV per atom too high.", "The remaining notes are on the crystal's structure and ground state.", "The crystal's relaxation moved far from the starting structure.", "The magnetic order is undecided, since the lowest states are too close to rank with confidence.", "The gap depends on the order: in r²SCAN+U and on the same k-points, another state, with opposed spins and no net moment, has a gap that is 0.15 eV wider."]}, "run_times": {"this_property": ["r²SCAN+U relaxation (12 atoms, 60 k-points, spin-polarised, 7 steps): 16 s on 16 vCPUs (AMD EPYC).", "r²SCAN+U single point (12 atoms, 288 k-points, spin-polarised): 12 s on 16 vCPUs (AMD EPYC).", "r²SCAN+U single point with band energies, 2 runs (12 atoms, 288 k-points, spin-polarised): 13 s (bands at 54 k-points) and 17 s (bands at 128 k-points) on 16 vCPUs (AMD EPYC).", "r²SCAN+U single point with Berry-phase polarisation, 6 runs (12 atoms, 245 k-points, spin-polarised): 10 to 22 s each on 16 vCPUs, summing to 93 s.", "Together these used 40 vCPU-minutes."]}}